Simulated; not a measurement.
{"fragment": "Co(acac)3", "formula": "CoC15H21O6", "abbreviations": {"acac": "acetylacetonate, C5H7O2"}, "face": "Co(0001)", "about": "Part of a network of reactions for the thermal atomic layer deposition of Co on itself. The slab was cut from the crystal at rev-vdW-DF2's lattice (a = 2.478, c = 4.003 Å), and is 6.0 Å thick, with its lowest 50% of atoms held. It's a magnet in rev-vdW-DF2, with up to 1.7 μB on an atom, and the learned potentials that proposed its structures take no spin. In rev-vdW-DF2's tests of this slab with Cl, CO and an adatom, a finer k-mesh than the energies' moved an energy of adsorption by up to 0.02 eV (1.2%), a wider cell (where the site was the same) by 0.01 eV (0.7%), and more held layers by 0.02 eV (0.9%), where the percentages are of those energies' mean size. r²SCAN+rVV10 makes the clean slab a stronger magnet than rev-vdW-DF2 does (1.80 μB an atom against 1.67), and can stand apart on it: counted from CH₄ and H₂, it puts a C atom 0.67 eV higher, against at most 0.13 on the pure metals without spin.", "method": "Plane-wave PAW DFT. rev-vdW-DF2 made the structures and vibrations, from starts that learned potentials proposed, and r²SCAN+rVV10, optB88-vdW and RPBE are single points on those structures. optB88-vdW is close kin to rev-vdW-DF2, so their agreement shows little, and RPBE has no dispersion, so it binds large fragments too weakly. A star marks what is adsorbed. Each fragment is alone in its cell on a clean face, where a film that grows is crowded and rough. Energies are electronic, with no zero-point energy unless they say so. The slab is Co100, with its lowest 50 atoms held, in a cell of 1.33 nm² by 27.5 Å, with a dipole correction. Its k-mesh is 2×2 shifted for structures and 2×2 shifted for energies, which are extrapolated from a Gaussian smearing of 0.2 eV. Each energy had a search for lower electronic states. rev-vdW-DF2's also tested for a magnet, and the other methods have spin only where it found one. Free molecules and solids were relaxed in rev-vdW-DF2 too, in cells and meshes of their own, and each method has one cutoff for them and the slab. Atoms count as bonded within 1.22 times the sum of their covalent radii plus 0.1 Å, and hollows of different stacking aren't told apart. Wavenumbers are with the slab held still, so by the reduced mass the stretch of a bond to one of its atoms is too low, by up to about half where that atom is much the lighter.", "search": "The learned potential PET-MAD relaxed 112 starts, which were made by bringing the free molecule down onto the face, so a form that lies behind a barrier isn't among them. It then tried 96 changes to the lowest. Another learned potential relaxed 144 more starts. DFT relaxed 4 of the proposed structures.", "known_errors": ["Against 9 binding energies of H, O and small molecules on Ru, Rh and Ir, derived from measurements, the mean absolute error was 0.33 eV (29% of the mean size) in rev-vdW-DF2, 0.49 (43%) in r²SCAN+rVV10, 0.33 (29%) in optB88-vdW and 0.29 (25%) in RPBE. In rev-vdW-DF2, all of them were too strong. RPBE's error is mostly that of NH₃ and two alkanes, which it binds too weakly or not at all. In rev-vdW-DF2, 7 differences between them of over 0.2 eV (0.61 on average) were 25% off, and 100% had the right sign. So rev-vdW-DF2 missed our pass mark (0.2 eV and 25%, with differences under 50% off and 85% right in sign). Trends between faces are barely tested. No measured case had a halogen, a precursor or a large ligand, or was on Mo or a compound.", "In all 26 whole reactions that were checked against tabulated enthalpies (of metal halides, carbonyls and RuO₄), all four methods put the way from the gaseous precursor to the film too far uphill, by a mean 1.6 to 1.9 eV a molecule (47% to 57% of the mean size). Their spread doesn't show this error, and how it's shared among the steps is unknown.", "A random 75 early fragments were searched again, about three times as hard and from another seed. In rev-vdW-DF2 that found a state over 0.1 eV lower (3% of a mean formation energy) in 6 of them, by at most 0.8 eV. The larger ones among them had had about 50 to 65 starts on PET-MAD, where later ones have 112."], "first_starts_that_became_something_else_on_PET-MAD": {"Co(CH3C(O)CHC(CH2)O)(acac)2* + H*": 28, "Co(CH3C(O)CHC(CH2)O)2(acac)* + 2 H*": 9, "Co(CH2C(O)CHC(CH2)O)(CH3C(O)CHC(CH2)O)(acac)* + 3 H*": 2, "Co(CH2C(O)CHC(CH2)O)(acac)2* + 2 H*": 1}, "adsorption_energy_eV": {"reaction": "Co(acac)3(g) → Co(acac)3*", "rev-vdW-DF2": -2.61, "r²SCAN+rVV10": -3.41, "optB88-vdW": -2.55, "RPBE": 1.96, "range": "5.37 eV, 204% of their mean size (0.86 eV without RPBE)", "signs": "differ, but only by RPBE's"}, "formation_energy_eV": {"reaction": "Co(solid) + 15 CH4(g) + 6 H2O(g) → Co(acac)3* + 25.5 H2(g)", "rev-vdW-DF2": 13.36, "r²SCAN+rVV10": 14.27, "optB88-vdW": 12.76, "RPBE": 21.1, "range": "8.34 eV, 54% of their mean size (1.51 eV without RPBE)", "signs": "agree"}, "desorption": {"about": "Whole, by detailed balance with an ideal gas, assuming that every collision sticks with no barrier, on 15 sites a nm². It may react sooner. The adsorbate's atoms vibrate harmonically on a rigid slab, with imaginary modes and those under 50 cm⁻¹ raised to that, which understates the entropy of what is loosely bound.", "°C": [200, 300, 400], "rev-vdW-DF2_zero_point_change_on_adsorbing_eV": -0.2, "free_energy_of_adsorption_at_10_Pa_eV": {"rev-vdW-DF2": [-1.03, -0.67, -0.31], "r²SCAN+rVV10": [-1.84, -1.47, -1.12], "optB88-vdW": [-0.97, -0.61, -0.26]}, "log10_rate_constant_per_s": {"rev-vdW-DF2": [-7.3, -2.3, 1.2], "r²SCAN+rVV10": [-15.9, -9.4, -4.8], "optB88-vdW": [-6.7, -1.8, 1.6], "range": [9.2, 7.6, 6.4]}, "unbound_at_this_structure_or_too_weakly_bound_for_a_rate_in": ["RPBE"]}, "in_rev-vdW-DF2": {"bonded": "Co to 2 Co; O to 1 Co (×3); C to 1 Co (×5); O to 2 Co (×2); C to 2 Co", "bonds_to_the_slab_Å": {"Co1–Co(s)": [2.41, 2.43], "O7–Co(s)": [2.06], "C20–Co(s)": [2.08], "O21–Co(s)": [1.99], "C22–Co(s)": [2.14], "C24–Co(s)": [2.03], "O29–Co(s)": [2.06, 2.19], "C34–Co(s)": [2.0], "O35–Co(s)": [2.02], "C36–Co(s)": [2.2, 2.25], "C38–Co(s)": [2.01], "O43–Co(s)": [1.99, 2.06]}, "own_bonds_Å": {"C2–C6": 1.49, "Co1–O7": 2.01, "C6–O7": 1.3, "C6–C8": 1.4, "C8–C10": 1.41, "C10–C11": 1.51, "Co1–O15": 2.0, "C10–O15": 1.27, "C16–C20": 1.51, "Co1–O21": 2.0, "C20–O21": 1.35, "C20–C22": 1.45, "C22–C24": 1.46, "C24–C25": 1.51, "Co1–O29": 2.11, "C24–O29": 1.37, "C30–C34": 1.51, "Co1–O35": 2.16, "C34–O35": 1.37, "C34–C36": 1.47, "C36–C38": 1.46, "C38–C39": 1.51, "C38–O43": 1.36}, "bader_charge_e": -2.05, "bader_charges_e": {"Co1": 1.04, "C2": -0.0, "C6": 0.69, "O7": -1.15, "C8": -0.06, "C10": 0.8, "C11": 0.01, "O15": -1.13, "C16": 0.02, "C20": 0.5, "O21": -1.06, "C22": -0.14, "C24": 0.44, "C25": 0.03, "O29": -1.07, "C30": 0.02, "C34": 0.45, "O35": -1.05, "C36": -0.17, "C38": 0.47, "C39": 0.03, "O43": -1.05}, "work_function_eV": {"clean": 5.22, "with_it": 3.71}, "d_band_centre_of_the_bonded_atoms_when_clean_eV": -1.39, "moment_of_the_cell_μB": {"clean": 165.6, "with_it": 165.69}, "largest_move_of_a_slab_atom_Å": 0.2, "wavenumbers_cm-1": "38 52 67 77 82 96 97 115 126 134 140 146 155 156 161 168 184 194 202 203 215 220 227 232 234 247 255 257 260 261 262 274 295 301 333 340 368 377 393 394 417 430 449 466 480 498 534 536 548 555 615 625 636 655 768 791 793 825 832 874 886 925 931 936 942 971 981 993 995 996 998 1000 1007 1010 1013 1088 1090 1160 1170 1189 1193 1215 1225 1243 1254 1332 1337 1339 1343 1344 1346 1359 1367 1374 1396 1398 1402 1405 1407 1419 1420 1420 1422 1422 1425 1428 1503 1545 2862 2895 2896 2904 2907 2908 2948 2953 2974 2990 2995 3001 3008 3011 3016 3020 3026 3029 3035 3045 3107", "poses_and_their_eV_above_it_on_the_structures_mesh": [["Co to 2 Co; O to 1 Co (×3); C to 1 Co (×5); O to 2 Co (×2); C to 2 Co", 0.0], ["C to 1 Co (×4); O to 2 Co (×3); C to 2 Co", 0.97], ["C to 1 Co (×3); O to 1 Co (×2); C to 2 Co (×2); O to 2 Co", 0.99], ["C to 1 Co (×4); O to 2 Co (×2); C to 2 Co; O to 1 Co", 1.16]], "structure_Å": "Co1 0.00 0.00 2.02; C2 3.56 2.16 3.14; H3 4.25 1.55 2.52; H4 3.40 3.10 2.59; H5 4.04 2.37 4.11; C6 2.27 1.42 3.30; O7 1.58 1.23 2.22; C8 1.89 0.97 4.56; H9 2.54 1.24 5.39; C10 0.76 0.17 4.86; C11 0.51 -0.23 6.29; H12 1.25 0.17 6.99; H13 0.50 -1.33 6.36; H14 -0.49 0.11 6.60; O15 -0.08 -0.26 4.01; C16 -2.13 -3.52 2.85; H17 -3.15 -3.28 2.50; H18 -2.06 -3.19 3.91; H19 -1.99 -4.60 2.80; C20 -1.10 -2.76 2.05; O21 -1.39 -1.44 1.96; C22 0.24 -3.33 1.99; H23 0.27 -4.34 2.41; C24 1.55 -2.68 1.99; C25 2.56 -3.12 3.01; H26 3.57 -2.77 2.74; H27 2.59 -4.22 3.10; H28 2.30 -2.70 4.00; O29 1.60 -1.34 1.71; C30 -0.76 3.32 2.91; H31 0.27 3.14 2.58; H32 -0.88 2.85 3.91; H33 -0.91 4.40 3.00; C34 -1.76 2.71 1.96; O35 -1.66 1.36 1.76; C36 -3.10 3.33 1.92; H37 -3.11 4.31 2.40; C38 -4.39 2.65 1.97; C39 -5.40 3.14 2.97; H40 -6.42 2.90 2.64; H41 -5.32 4.22 3.12; H42 -5.23 2.63 3.94; O43 -4.47 1.32 1.67; Co(s) 0.63 -1.01 -0.07; Co(s) -0.71 1.15 0.00; Co(s) 1.81 1.21 0.17; Co(s) -0.70 -3.28 0.07; Co(s) -1.88 -1.12 0.06; Co(s) 1.78 -3.24 0.05; Co(s) 3.05 -1.04 0.08; Co(s) -1.91 3.35 0.06; Co(s) -4.39 3.34 0.08; Co(s) -3.14 0.99 0.13; Co(s) -5.65 1.08 0.08"}, "doubts": ["Some of these results are doubtful; see the notes after them."], "notes_on_the_results": {"doubts": ["It changes the cell's moment by +0.1 μB in rev-vdW-DF2, but by +2.8 in r²SCAN+rVV10, so their magnetic states may differ."]}, "run_times": ["a search for a fragment's poses with the learned potential PET-MAD (143 atoms): 2,543 s on 16 vCPUs (AMD EPYC).", "relaxations with a learned potential, and not DFT (143 atoms): 30 s on one shared H100.", "rev-vdW-DF2 relaxation of a slab, 5 runs (100 to 143 atoms): 225 to 3,436 s each on 16 vCPUs (AMD EPYC, Intel Xeon).", "rev-vdW-DF2 single point on a slab, with a search for lower electronic states, 3 runs (100 to 143 atoms): 280 to 1,556 s each on 16 vCPUs (AMD EPYC, Intel Xeon).", "r²SCAN+rVV10 single point on a slab, with a search for lower electronic states, 2 runs (100 to 143 atoms): 720 to 2,296 s each on 16 vCPUs (AMD EPYC, Intel Xeon).", "optB88-vdW single point on a slab, with a search for lower electronic states, 2 runs (100 to 143 atoms): 644 to 1,301 s each on 16 vCPUs (Intel Xeon).", "RPBE single point on a slab, with a search for lower electronic states, 2 runs (100 to 143 atoms): 252 to 718 s each on 16 vCPUs (AMD EPYC, Intel Xeon).", "rev-vdW-DF2 force constants of an adsorbate by finite differences in the DFT code, 8 runs (143 atoms): 2,865 to 7,230 s each on 16 vCPUs (AMD EPYC, Intel Xeon)."]}